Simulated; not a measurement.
{"formula": "Na2HgF4", "space_group": "I4_1/amd", "property": "Bader charges", "method": {"name": "r²SCAN, with Bader's analysis of the density", "program": "our DFT code", "known_error": "In our tests on over 100 crystals, our DFT code's and VASP's mean charges of an element differed by 0.01 e in the median, and by about 0.3 e at most, in perchlorates, where our DFT code's match a calculation with all the electrons."}, "notes": ["A Bader charge is not an oxidation state: in a salt it's usually smaller, and in an alloy it also counts how the atoms share the space.", "Our own script averages the atoms' charges, and gives any maximum of the density on a bond between two like atoms of a non-metal or metalloid to those atoms.", "The values leave out spin–orbit coupling.", "The remaining notes are on the crystal's structure and ground state.", "The gap of a halide in r²SCAN is typically 25 to 35% too narrow, by our tests."], "values": {"mean_charges_e": {"Na": 0.9, "Hg": 1.31, "F": -0.78}, "mean_basin_volumes_Å3": {"Na": 7.8, "Hg": 17.8, "F": 15.1}}, "structure": {"origin_choice": 2, "cell": {"a": 7.134, "c": 7.378}, "sites": [["Na", "8c", 0, 0, 0], ["Hg", "4b", 0, 0.25, 0.375], ["F", "16h", 0, 0.0562, 0.6988]], "relaxed_in": "r²SCAN", "starting_structure": "a calculated one from the Alexandria database"}, "ground_state": {"method": "r²SCAN", "program": "our DFT code", "energy_above_hull_meV_per_atom": 7, "magnetic_order": "none"}, "run_times": {"this_property": ["Our DFT code, r²SCAN single point with Bader charges (14 atoms, 192 k-points): 12 s on 4 vCPUs (Intel Xeon)."]}}